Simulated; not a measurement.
{"formula": "YAgGe", "space_group": "F-43m", "property": "phonon spectrum", "method": {"name": "harmonic phonons by finite displacements in r²SCAN", "program": "The DFT code for the forces and phonopy 4.13 for the interpolation, with our own scripts for the force constants and sums", "known_error": "In our tests on crystals that r²SCAN makes metals without moments, the entropy at 298 K was typically 2% from the measured one and at worst 13% too low (13 crystals), the highest optical frequency at Γ, without any longitudinal shift, typically 4% and at worst 14% (14), and the zone's boundary wasn't tested."}, "notes": ["The force constants are from frozen waves at 6 distinct wavevectors, on a superlattice that is at least 12 Å across.", "The electrons are smeared by 0.15 eV, which weakens any anomaly that comes from the Fermi surface.", "The sums over the modes are given whether or not the crystal survives to each temperature, and leave out anharmonicity, thermal expansion and the electrons' part.", "The k-points can move a metal's low modes far: in our tests a denser mesh raised one by half in one metal, and made a large imaginary one real in another.", "An instability that the Fermi surface causes between the calculated wavevectors could be missed, as could a weak one to a uniform strain.", "The Debye temperature is that of a Debye spectrum with the same mean frequency, and can lie far from the usual one, which rests on the sound waves.", "The dispersion's lines are in the reciprocal axes of the conventional cell, and run from Γ up to the wave that doubles the primitive cell. A point with * is interpolated, which is least sure for the lowest branches, and can make a real mode imaginary."], "caution": "Some of these results are doubtful; see the notes after them.", "values": {"has_imaginary_modes": false, "highest_frequency_cm-1": 195, "optical_frequencies_at_gamma_cm-1": [150, 150, 150, 177, 177, 177], "frequencies_at_zone_boundary_cm-1": {"L": [56, 56, 106, 140, 140, 157, 184, 184, 195], "X": [61, 61, 129, 133, 133, 135, 172, 193, 193]}, "dispersion_cm-1": {"(ζ, 0, 0)": {"ζ = 0": [0, 0, 0, 150, 150, 150, 177, 177, 177], "ζ = 1/4*": [29, 29, 52, 145, 145, 152, 176, 182, 182], "ζ = 1/2": [50, 50, 94, 138, 138, 153, 172, 190, 190], "ζ = 3/4*": [60, 60, 120, 134, 134, 144, 171, 193, 193], "ζ = 1": [61, 61, 129, 133, 133, 135, 172, 193, 193]}, "(ζ, ζ, 0)": {"ζ = 0": [0, 0, 0, 150, 150, 150, 177, 177, 177], "ζ = 1/4*": [29, 41, 75, 142, 144, 151, 177, 184, 186], "ζ = 1/2": [51, 65, 110, 132, 145, 152, 181, 185, 191], "ζ = 3/4*": [61, 67, 116, 133, 137, 156, 175, 189, 191], "ζ = 1": [61, 61, 129, 133, 133, 135, 172, 193, 193]}, "(ζ, ζ, ζ)": {"ζ = 0": [0, 0, 0, 150, 150, 150, 177, 177, 177], "ζ = 1/8*": [21, 21, 50, 146, 149, 149, 179, 179, 182], "ζ = 1/4*": [38, 38, 91, 140, 146, 146, 181, 181, 190], "ζ = 3/8*": [51, 51, 107, 142, 142, 148, 183, 183, 195], "ζ = 1/2": [56, 56, 106, 140, 140, 157, 184, 184, 195]}}, "density_of_states": {"bin_width_cm-1": 10, "percent_of_modes": [0, 0, 0, 1, 3, 9, 9, 0, 0, 1, 4, 5, 2, 11, 13, 8, 0, 9, 12, 12]}, "mean_frequency_cm-1": 134, "mean_frequency_by_element_cm-1": {"Y": 143, "Ag": 117, "Ge": 141}, "debye_temperature_of_the_mean_frequency_K": 257, "widest_gap_cm-1": 11, "branch_groups": [{"branches": 6, "range_cm-1": [0, 160], "kinetic_energy_percent": {"Ge": 44, "Ag": 34, "Y": 22}}, {"branches": 3, "range_cm-1": [171, 195], "kinetic_energy_percent": {"Y": 55, "Ag": 33, "Ge": 12}}], "zero_point_energy_meV_per_atom": 24.9, "vibrational_free_energy_meV_per_atom": {"50 K": 24, "100 K": 19, "200 K": -5, "298 K": -39, "600 K": -190, "1000 K": -450}, "vibrational_entropy_J_per_K_mol_atoms": {"50 K": 5.1, "100 K": 14.8, "200 K": 29.3, "298 K": 38.7, "600 K": 55.8, "1000 K": 68.4}, "isochoric_heat_capacity_J_per_K_mol_atoms": {"50 K": 9.3, "100 K": 18.2, "200 K": 22.9, "298 K": 24.0, "600 K": 24.7, "1000 K": 24.9}, "isochoric_specific_heat_at_298_K_J_per_g_K": 0.267, "mean_on_site_force_constant_N_per_m": {"Y": 122, "Ag": 107, "Ge": 89}, "rms_displacement_along_one_axis_at_298_K_Å": {"Y": 0.101, "Ag": 0.107, "Ge": 0.089}, "rms_displacement_along_one_axis_at_0_K_Å": {"Y": 0.042, "Ag": 0.042, "Ge": 0.042}}, "structure": {"cell": {"a": 6.483}, "sites": [["Y", "4a", 0, 0, 0], ["Ag", "4c", 0.25, 0.25, 0.25], ["Ge", "4b", 0.5, 0.5, 0.5]], "relaxed_in": "r²SCAN", "starting_structure": "a guess, made by putting other elements into a known structure and scaling its cell"}, "ground_state": {"method": "r²SCAN", "program": "dft", "energy_above_hull_meV_per_atom": 209, "magnetic_order": "none"}, "notes_on_the_results": {"notes": ["The zone's boundary is listed only where a wave doubles the cell. The softest mode there has 55% of its kinetic energy on Ag and 37% on Y, and moves the atoms mostly across the wavevector. Ag moves furthest.", "It's calculated as a metal, without LO–TO splitting, so if the real crystal has a gap, the top of each band of modes may be too low.", "The remaining notes are on the crystal's structure and ground state.", "The crystal lies 209 meV per atom above another structure of this formula, one from the Materials Project in space group P-62m.", "The ground state's bands, in r²SCAN, touch or overlap only slightly, and that functional can close a real gap."]}, "run_times": {"this_property": ["r²SCAN single point (3 atoms, 3,456 k-points): 22 s on 4 vCPUs (Intel Xeon).", "r²SCAN single point, 14 runs: from 18 s (3 atoms, 3,456 k-points) to 2.2 min (12 atoms, 864 k-points) on 16 vCPUs, summing to 14 min.", "phonopy, phonon spectrum and thermal properties from given force constants (3 atoms): 2 s on 4 vCPUs (AMD EPYC).", "phonopy, phonon density of states from given force constants (3 atoms): 2 s on 4 vCPUs (AMD EPYC).", "phonopy, phonon dispersion from given force constants (3 atoms): 1 s on 4 vCPUs (AMD EPYC).", "Together these used 3.8 vCPU-hours."]}}